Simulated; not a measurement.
{"material": "amorphous Si₇₅H₂₀C₅ at 2.280 g/cm³", "nominal_atomic_percent": {"C": 5.0, "H": 20.0, "Si": 75.0}, "how_its_cells_were_made": "Learned potentials (NEPs) cooled 6 melts of about 120 atoms (starting temperature 2000 to 2400 K) at 4.4 to 300 K/ps, at the stated density. Of several coolings of each, the amorphous one of lowest energy was annealed by the learned potential PET-MAD. The amorphous ones were 6 from NEP89. VASP, in r²SCAN+rVV10 without spin, then relaxed each glass's atoms at 0 K. Springs hindered gas molecules from forming while it was hot. The density is an input. So fast a quench leaves far more dangling bonds than a real film has, and the composition may really crystallise or unmix.", "caution": "Some of these results are doubtful; see the notes after them.", "remarks": ["Some of these results are doubtful; see the notes after them."], "cell": "Number 1 of 6. One cell's values scatter about the glass's.", "atoms_in_the_cell": {"C": 6, "H": 24, "Si": 89}, "structure": {"method": "A learned potential's quench, last relaxed in r²SCAN+rVV10 by our DFT code.", "cubic_cell_side_angstrom": 12.365, "positions_angstrom": {"C": [[6.56, 1.64, 5.17], [5.97, 3.94, 6.04], [7.06, 3.02, 5.53], [2.44, 10.13, 3.59], [4.65, 3.89, 5.26], [5.72, 11.3, 8.04]], "H": [[6.55, 11.68, 7.45], [10.95, 10.79, 4.69], [7.85, 2.94, 6.28], [6.43, 1.52, 7.97], [5.78, 3.7, 7.09], [5.95, 10.88, 4.8], [5.12, 12.14, 8.37], [6.33, 4.98, 6.04], [6.11, 1.13, 6.03], [8.99, 0.25, 4.04], [4.83, 3.81, 4.19], [7.94, 11.7, 5.92], [5.09, 10.68, 7.4], [4.71, 2.36, 2.83], [3.23, 7.9, 9.48], [8.35, 5.28, 6.55], [7.53, 3.46, 4.65], [4.13, 4.85, 5.4], [9.71, 2.43, 8.27], [1.2, 10.61, 5.96], [6.4, 12.17, 2.98], [7.38, 1.02, 4.82], [3.99, 11.91, 6.26], [5.82, 1.68, 4.38]], "Si": [[1.57, 4.82, 8.35], [11.34, 8.62, 6.14], [11.55, 6.4, 3.46], [6.16, 8.11, 8.53], [4.2, 9.1, 0.23], [8.81, 0.13, 9.54], [7.22, 7.43, 4.6], [1.61, 11.83, 12.19], [10.51, 8.98, 9.33], [3.21, 1.69, 9.89], [6.91, 6.11, 9.43], [11.47, 0.77, 6.44], [0.63, 7.92, 11.46], [11.48, 11.08, 9.42], [10.13, 0.67, 3.16], [0.31, 2.65, 0.81], [7.46, 6.96, 0.84], [0.76, 4.85, 10.62], [7.42, 8.57, 6.63], [10.65, 3.87, 0.82], [3.86, 11.34, 3.13], [9.99, 11.73, 7.66], [6.77, 4.84, 2.24], [5.07, 7.78, 3.62], [9.28, 8.72, 11.18], [10.66, 5.39, 10.83], [7.56, 2.59, 2.02], [5.3, 1.84, 10.86], [3.7, 2.49, 1.74], [11.91, 3.71, 8.06], [8.56, 5.36, 8.02], [1.93, 9.55, 0.1], [5.23, 0.13, 0.03], [0.91, 8.92, 7.47], [9.29, 3.47, 11.29], [5.22, 7.04, 0.02], [1.38, 7.18, 3.16], [10.96, 8.12, 0.37], [8.43, 9.22, 3.75], [12.32, 7.58, 9.17], [1.39, 2.68, 11.05], [7.05, 1.71, 9.3], [11.43, 9.67, 2.09], [9.52, 9.43, 7.3], [6.2, 10.19, 9.49], [3.27, 0.27, 1.25], [8.49, 6.52, 11.17], [7.52, 9.29, 1.64], [4.71, 6.05, 2.1], [9.74, 2.91, 2.76], [2.4, 5.57, 1.9], [2.95, 8.45, 4.39], [8.5, 5.81, 3.42], [1.72, 3.46, 2.55], [4.67, 5.13, 8.98], [8.72, 3.26, 9.01], [10.37, 11.58, 1.4], [10.84, 0.67, 10.56], [6.84, 0.39, 1.69], [3.33, 3.25, 8.17], [2.72, 11.75, 10.15], [10.34, 4.59, 4.54], [11.73, 12.04, 4.45], [11.6, 3.04, 5.85], [3.32, 2.63, 5.86], [8.23, 11.25, 0.61], [1.32, 9.34, 2.28], [1.54, 11.35, 4.71], [4.06, 5.46, 11.18], [1.98, 6.11, 12.05], [11.31, 6.26, 6.14], [5.28, 9.66, 2.23], [3.4, 0.34, 5.14], [8.08, 10.68, 10.76], [7.29, 10.5, 5.32], [4.65, 10.71, 11.04], [3.98, 7.3, 8.31], [10.8, 5.74, 8.49], [10.23, 6.16, 1.54], [4.92, 3.59, 12.3], [7.27, 3.85, 0.13], [2.57, 7.65, 6.49], [1.36, 3.59, 4.95], [1.23, 11.03, 8.51], [0.04, 1.84, 9.32], [1.21, 0.8, 7.52], [1.27, 5.71, 6.18], [10.66, 8.56, 3.94], [11.9, 0.49, 0.25]]}}, "density": {"method": "It's an input.", "g_per_cm3": 2.28}, "pressure": {"method": "The static pressure at that density, in r²SCAN+rVV10 by our DFT code.", "known_error": "It was within 1.5 GPa of VASP's in 19 films. It depends on the quench, and isn't a prediction of a deposited film's stress.", "gpa": 3.1}, "thermal_conductivity": {"method": "Calculated by the harmonic theory of Allen and Feldman, in r²SCAN+rVV10 without spin, by our plane-wave PAW DFT code. That relaxed the cell's atoms again at its volume, to 0.003 eV/Å, and found its force constants by perturbation theory, at 500 eV and the k-point (¼, ¼, ¼). They were interpolated to 4×4×4 wavevectors. The long-ranged forces of the Born charges are left out in this cell, where the filled and empty levels at that k-point, which may be a defect's, lie within 0.5 eV, and the levels there are smeared by 0.05 eV. A mode's diffusivity sums its couplings to the others by the heat flux, and we gave that sum's delta function a Gaussian's standard deviation of 1.1 meV, which is four spacings of the lower half of the modes. The modes have Bose–Einstein statistics, and the structure is frozen at every temperature. Anharmonicity, the long free paths of sound waves, any electrons' heat and a film's interfaces are left out.", "known_error": "It failed its check, and can read far too low. For 17 films of silicon nitride, silicon and carbon at room temperature, it gave a median 0.7 of the measured value, and 0.4 to 1.0 for eight in ten. It told them apart no better than one constant does. Hydrogenated silicon came out at a third of the measured value, and a bulk diamond-like carbon at under a tenth. Three carbon films read 0.8 to 1.5 at room temperature, and 0.4 to 0.9 at 100 K.", "cautions": ["Some of these results are doubtful; see the notes after them."], "at_300_k_w_per_m_k": 0.598, "along_x_y_and_z_at_300_k_w_per_m_k": [0.613, 0.624, 0.556], "by_temperature_w_per_m_k": {"100 K": 0.37, "150 K": 0.476, "200 K": 0.537, "250 K": 0.574, "300 K": 0.598, "400 K": 0.624, "500 K": 0.638, "600 K": 0.646}, "notes_on_the_results": {"cautions": ["In this cell, halving or doubling the Gaussian changes the value at 100 K by 12%."]}}, "notes_on_the_results": {"caution": ["Some or all of this glass's cells have partly unmixed, into domains about as wide as a cell. So the values can depend on the cell's size, and needn't be a uniform glass's."], "remarks": ["The cells together hold free molecules, which a real film might lose: 5 CH4."]}, "run_times": ["r²SCAN+rVV10 relaxation, perturbation theory and Allen–Feldman sums in our DFT code (119 atoms): 1,991 s on 16 vCPUs (AMD EPYC)."]}